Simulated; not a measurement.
{"formula": "CaMo2O4", "space_group": "Cmcm", "property": "magnetic ordering temperature, exchange couplings and magnons", "method": {"name": "r²SCAN linear response, with a classical Monte Carlo", "program": "The DFT code and UppASD 6.0.2"}, "notes": ["These values belong to the calculated collinear order, which may well not be the real one, and another order would have others.", "The spins are turned slightly, with all the electrons free to relax, and the energy is mapped on E = −Σ J e·e over pairs of unit vectors, so a positive J favours parallel spins.", "The response leaves out the U with which the crystal was relaxed.", "The model leaves out anisotropy, which can hold a collinear order against a small gain.", "The Curie–Weiss temperature is much rougher than an ordering temperature, and can have the wrong sign where couplings compete.", "A coupling's neighbours are the number of such pairs that an atom of its first site has, on average.", "With the same couplings, quantum spins S would have mean-field and Curie–Weiss temperatures (S + 1)/S times as large as these classical ones.", "The remaining notes are on the crystal's structure and ground state.", "The gap in r²SCAN+U may be too narrow, but a U on Mo or W can also open a gap in a crystal that is really a metal.", "r²SCAN+U can choose the wrong magnetic order, or give one to a crystal that really has none."], "caution": "Some of these results are doubtful; see the notes after them.", "values": {"neel_temperature_K": null, "mean_field_temperature_K": 597, "curie_weiss_temperature_K": -763, "model_keeps_the_order": false, "magnon_bandwidth_meV": null, "mean_spins_with_what_they_induce_μB": {"Mo": 2.63}, "chief_couplings": [{"pair": "Mo–Mo", "distance_Å": 3.08, "neighbours": 1, "spins": "opposed", "J_meV": -49.5}, {"pair": "Mo–Mo", "distance_Å": 3.13, "neighbours": 2, "spins": "opposed", "J_meV": -44.4}, {"pair": "Mo–Mo", "distance_Å": 3.25, "neighbours": 1, "spins": "opposed", "J_meV": -23.3}, {"pair": "Mo–Mo", "distance_Å": 3.25, "neighbours": 1, "spins": "parallel", "J_meV": -7.8}, {"pair": "Mo–Mo", "distance_Å": 3.74, "neighbours": 1, "spins": "opposed", "J_meV": -18.4}, {"pair": "Mo–Mo", "distance_Å": 4.39, "neighbours": 1, "spins": "parallel", "J_meV": -6.9}, {"pair": "Mo–Mo", "distance_Å": 4.39, "neighbours": 1, "spins": "parallel", "J_meV": -1.2}, {"pair": "Mo–Mo", "distance_Å": 6.98, "neighbours": 2, "spins": "opposed", "J_meV": -2.8}, {"pair": "Mo–Mo", "distance_Å": 6.98, "neighbours": 4, "spins": "half opposed", "J_meV": 0.6}]}, "structure": {"cell": {"a": 3.128, "b": 10.342, "c": 10.38}, "sites": [["Ca", "4c", 0, 0.1157, 0.25], ["Mo", "8f", 0, 0.3685, 0.0698], ["O", "4a", 0, 0, 0], ["O", "4c", 0, 0.457, 0.25], ["O", "8f", 0, 0.2673, 0.6121]], "relaxed_in": "r²SCAN+U (U = 2.7 eV on Mo)", "starting_structure": "a calculated one from the Materials Project"}, "ground_state": {"method": "r²SCAN+U", "program": "dft", "energy_above_hull_meV_per_atom": 31, "magnetic_order": "antiferromagnetic"}, "notes_on_the_results": {"notes": ["In this calculation it is an insulator.", "All of one atom's couplings add up to: Mo +169 meV. In such a sum each counts as positive where it favours this order. The model fades them out between 7 and 14 Å, and each sum is of the faded ones, though the chief couplings are given whole. Pairs that the crystal's symmetry relates have different couplings in this order, which no Heisenberg model on a rigid lattice would give. One cause may be that the order strains the cell, so that the pairs' lengths differ from those listed by up to 0.02 Å. The couplings are therefore averaged for all but the magnons, and then add up to: Mo +154 meV. In the model, parallel spins lie 176 meV per spin above this order, with the structure held.", "Cooling periodic samples in UppASD finds nothing that counts as another order, but minimising the model's energy in our own scripts finds a coplanar state, such as a spiral, 0.31 meV per spin below this order. That gain is 0.4% of that state's energy. In that state the Mo–Mo pairs at 3.25 Å that are parallel in this order have a mean cosine of −0.05, and the Mo–Mo pairs at 3.25 Å that are opposed in this order have a mean cosine of −0.05.", "In a classical Monte Carlo (UppASD) a sample that wasn't shaped for the lower state orders at 264 K, against 597 K in mean field. Since that state isn't the collinear order that was calculated, only the mean-field figure, which is nearly the same for both, is given as a value. In one direction the order has next to no stiffness, so the Monte Carlo's figure depends much on the shape of the sample that was simulated, and isn't given as a value.", "The response is on a k-mesh of 72 points, with a smearing of 0.05 eV.", "The remaining notes are on the crystal's structure and ground state.", "The crystal lies 31 meV per atom above another structure of this formula, one from the Materials Project in space group Pnma.", "In its magnetic order, a distortion strains the crystal by up to 0.3% and shifts atoms by up to 0.02 Å, which is averaged out in the structure that is given.", "A U works against bonds between atoms of Mo or W, and favours moments in their place. In this crystal, atoms of Mo or W have moments, and their polyhedra share edges or faces. Not all such neighbours really bond. But if these do, their moments, their couplings and the gap may be false, and a form with shorter bonds may be more stable. An oxide may also seem much more stable than it is: of 36 with such moments, the U lowered the energy above the hull in 28, and by over 100 meV per atom in 11."]}, "run_times": {"this_property": ["r²SCAN single point (28 atoms, 48 k-points, spin-polarised, light settings): 10 s on 16 vCPUs (AMD EPYC).", "r²SCAN single point with exchange couplings (28 atoms, 72 k-points, spin-polarised): 2.7 min on 16 vCPUs (Intel Xeon).", "UppASD, classical Heisenberg Monte Carlo temperature scan with the model's ground state and spin waves (8 spins and 1,088 couplings per cell, supercells of some thousands of spins): 2.7 min on 2 vCPUs (AMD EPYC).", "Together these used 52 vCPU-minutes."]}}